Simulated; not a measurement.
{"material": "amorphous SiO₂/largely crystalline HfO₂ with an oxide layer of 75% V and 25% Nb", "family": "dipole layers between amorphous silica and largely crystalline hafnia", "design": {"dopant": "V", "codopant": "Nb", "share": 25}, "added_cations_1e14_per_cm2": {"Nb": 1.81, "V": 5.44}, "method": "Learned potentials made this structure. NEP89 quenched the two films, and PET-MAD relaxed them, and then, with every mass set to 25 u, melted the middle of the stack at 5000 K, held it at 3200 K for 4.5 ps, cooled it to 1400 K in 9 ps and then to 100 K, and relaxed it. r²SCAN at 500 eV (PAW, Γ point, dipole correction) then relaxed it for up to 12 steps, towards 0.12 eV/Å. Atoms tagged 0 stayed where the potentials put them, and those tagged 2 moved as one body. The undoped stacks' and crystalline oxides' values were calculated beforehand in the DFT code, with the same PAW files. A threshold shift is the vacuum step of a blank, which is the same stack with a layer of HfO₂, less this stack's.", "check_against_measurements": "This method missed its check: for six elements, differences between mean shifts were 0.32 V off, where 0.25 was allowed and predicting no change gives 0.44. That supports a large change's direction, and not its size. The other quantities are unchecked. No measured shift was compared for Nb. No measured shift was compared for V.", "limits": "There is no silicon channel, gate metal or fixed charge, and the layer was put at the interface by hand. The potentials have no explicit long-range electrostatics. PET-MAD's energies favour large dipoles more than r²SCAN's do, so it probably exaggerates differences between layers. The slab's free faces can set its gap. The melt's height is fixed by an assumed volume for each oxide, which the added thickness mostly repeats.", "note": "This is one small glass. Its step scatters from glass to glass by 0.6 to 1.2 V, depending on the layer, so only the mean of many is a prediction. A state's shares are as the DFT code divides it among the atoms, and another division would give other shares.", "zero_of_the_shifts": "The blank only adds HfO₂ to HfO₂, which should shift nothing, yet its vacuum step lies 0.26 ± 0.05 V from that of the stack with no layer, for an unknown cause. So the zero of these shifts is unsure by about that much, and those from the blank were mostly more negative than the measured ones.", "threshold_shift_of_all_cells_V": {"mean": -0.271, "standard_error": 0.072, "cells": 125, "mean_from_the_stack_with_no_layer": -0.012}, "r2SCAN": {"vacuum_step_hafnia_less_silica_eV": -1.925, "slab_gap_eV": 2.519, "highest_filled_state_shares": {"O": 0.94, "Si": 0.0, "Hf": 0.05, "V": 0.0, "Nb": 0.01}, "lowest_empty_state_shares": {"O": 0.26, "Si": 0.0, "Hf": 0.03, "V": 0.7, "Nb": 0.01}, "threshold_shift_V": 0.229, "largest_force_left_eV_per_angstrom": 0.116, "dopants": {"Nb": {"effective_coordination_number": 4.41, "oxygen_bond_angstrom": 1.885, "share_of_its_oxygens_on_Si": 0.22, "share_of_its_oxygens_on_Hf": 0.33}, "V": {"effective_coordination_number": 3.89, "oxygen_bond_angstrom": 1.731, "share_of_its_oxygens_on_Si": 0.24, "share_of_its_oxygens_on_Hf": 0.52}}, "Si_O_Si_bridges": 44, "oxygens_on_one_Si": 8, "O_O_bonds": 0}, "structure_from_the_learned_potentials": {"cell_angstrom": [10.5, 10.5, 30.0], "elements": "O O O O O Si Si O O O O O O O Si O O Si O O O Si Si Si Si O O Si O O O Si O Si O O O O O O O Si O O O Si O Si O O Si Si O O Si O Si O O Si Si O O O Si O Si O O Si O Si O O O O Hf Hf O Hf Hf O O O O O O O O Hf O O Hf Hf O Hf O Hf Hf O O O Hf O Hf Hf O Hf O Hf O O O O Hf O Hf Hf O Hf O Hf O Hf O O O O O O O O O O O O O O O Hf Hf Hf O O O O O O O V O V O O Nb O Nb O O O V O O O O O O V V O O V", "tags": "0001000011000001111000010111010011111001001001101011111011010011100111102112122122111112222121222111112112221121221212221112111222121122212121121111111111111111111111111111", "positions_angstrom": [[8.595, 2.858, 5.233], [7.49, 2.323, 7.543], [4.572, 2.184, 7.827], [9.691, 8.642, 18.919], [8.938, 7.068, 8.484], [7.246, 3.088, 6.134], [4.482, 1.883, 6.238], [7.182, 4.684, 6.416], [8.056, 2.783, 11.3], [4.5, 0.23, 9.51], [0.291, 10.341, 7.897], [3.583, 8.041, 5.781], [9.866, 8.601, 6.191], [5.073, 6.066, 6.345], [10.054, 2.414, 5.835], [10.03, 4.277, 11.339], [1.945, 4.478, 11.823], [4.571, 1.82, 9.418], [3.229, 2.478, 10.061], [5.875, 2.416, 5.554], [7.478, 7.368, 6.383], [3.532, 6.531, 6.385], [8.811, 2.454, 8.465], [3.053, 9.305, 12.183], [6.568, 6.095, 6.92], [8.732, 3.888, 9.142], [1.853, 0.117, 9.99], [3.35, 1.812, 13.269], [2.935, 6.519, 7.906], [3.512, 4.914, 9.926], [10.207, 0.818, 5.497], [3.209, 9.513, 6.369], [3.939, 3.067, 12.372], [0.694, 10.314, 11.101], [0.082, 1.136, 11.799], [1.761, 2.118, 13.51], [8.989, 1.152, 9.366], [2.65, 5.409, 5.571], [6.499, 6.269, 8.541], [5.84, 2.127, 10.401], [4.184, 0.282, 5.993], [2.167, 3.931, 6.112], [1.045, 5.74, 9.687], [8.343, 9.506, 8.01], [10.048, 2.59, 7.445], [7.685, 6.8, 9.558], [3.564, 0.336, 12.536], [9.527, 10.202, 8.907], [7.893, 5.655, 10.677], [0.786, 3.398, 5.409], [3.205, 3.76, 11.077], [0.191, 1.78, 13.299], [10.028, 9.517, 10.28], [3.454, 8.764, 10.696], [0.708, 5.338, 11.234], [2.064, 4.099, 7.747], [3.189, 9.82, 9.488], [9.602, 2.931, 13.62], [1.741, 9.798, 5.773], [8.572, 4.188, 10.711], [8.673, 8.107, 7.215], [3.147, 9.31, 7.971], [8.915, 8.639, 12.694], [3.487, 8.146, 13.204], [7.54, 9.02, 11.84], [3.262, 2.797, 5.708], [2.335, 5.307, 8.817], [7.411, 8.138, 10.458], [7.374, 0.112, 11.455], [6.907, 1.672, 11.57], [6.292, 8.698, 12.838], [0.245, 10.005, 6.307], [3.88, 2.688, 24.7], [7.144, 7.988, 19.25], [10.347, 5.093, 19.066], [1.438, 2.688, 24.761], [6.02, 2.709, 19.103], [2.588, 4.437, 24.335], [9.088, 7.937, 22.747], [8.278, 8.644, 17.268], [10.499, 6.186, 23.237], [9.128, 9.692, 24.697], [2.385, 9.8, 20.232], [1.577, 7.635, 19.347], [2.834, 7.034, 16.452], [4.863, 9.496, 20.994], [9.787, 2.743, 21.065], [9.128, 2.691, 24.699], [6.686, 2.689, 24.754], [2.586, 0.937, 24.334], [6.367, 0.94, 22.936], [4.629, 8.812, 15.345], [7.834, 4.439, 24.328], [3.533, 4.323, 20.663], [1.438, 9.685, 24.76], [0.001, 2.689, 23.231], [9.09, 0.945, 22.743], [9.14, 0.861, 20.653], [8.762, 8.037, 20.662], [8.398, 6.604, 17.199], [7.471, 1.332, 19.572], [7.805, 6.215, 20.852], [2.587, 7.936, 24.337], [2.401, 6.058, 21.115], [3.868, 5.703, 17.481], [5.249, 6.189, 23.227], [6.363, 4.44, 22.937], [7.834, 7.938, 24.329], [6.695, 2.0, 13.172], [3.511, 0.992, 20.673], [3.84, 0.94, 22.749], [5.58, 2.525, 17.189], [6.687, 6.19, 24.752], [3.88, 9.692, 24.706], [6.28, 6.114, 19.44], [3.838, 7.943, 22.75], [7.318, 5.866, 15.78], [7.837, 0.94, 24.326], [1.116, 0.938, 22.945], [0.002, 9.687, 23.23], [2.941, 1.8, 17.204], [9.065, 4.604, 20.553], [5.038, 2.739, 21.063], [5.25, 2.689, 23.228], [2.47, 2.647, 20.585], [3.618, 4.204, 16.228], [4.849, 0.932, 19.227], [1.114, 4.44, 22.949], [1.44, 6.186, 24.767], [3.883, 6.189, 24.703], [7.591, 3.855, 15.433], [6.688, 9.69, 24.755], [7.412, 4.207, 19.421], [10.284, 9.595, 21.141], [9.085, 4.445, 22.744], [3.836, 4.443, 22.747], [9.128, 6.188, 24.708], [7.755, 9.773, 20.946], [1.115, 7.933, 22.948], [6.326, 9.999, 19.475], [5.249, 9.69, 23.231], [3.492, 7.866, 20.594], [4.825, 4.457, 19.096], [6.365, 7.94, 22.938], [2.023, 9.832, 15.294], [7.504, 4.646, 13.026], [6.72, 9.803, 17.597], [0.192, 0.762, 19.317], [5.648, 6.394, 14.493], [4.056, 2.519, 16.317], [1.054, 7.435, 14.305], [0.787, 9.688, 19.242], [9.261, 0.102, 17.108], [4.117, 1.807, 14.679], [2.701, 8.191, 15.003], [1.403, 9.39, 12.227], [0.081, 10.161, 15.948], [5.022, 6.195, 21.107], [9.744, 8.599, 15.62], [9.035, 6.341, 14.259], [1.169, 6.042, 19.718], [5.893, 5.859, 17.264], [4.404, 7.258, 18.953], [2.416, 5.063, 18.894], [1.243, 9.683, 17.654], [10.324, 6.303, 21.122], [7.218, 8.095, 15.446], [5.842, 8.06, 14.437], [7.834, 3.301, 13.808], [0.184, 6.64, 12.037], [10.283, 0.65, 14.394], [9.996, 7.399, 13.481]]}, "structure_after_r2SCAN": {"cell_angstrom": [10.5, 10.5, 30.0], "elements": "O O O O O Si Si O O O O O O O Si O O Si O O O Si Si Si Si O O Si O O O Si O Si O O O O O O O Si O O O Si O Si O O Si Si O O Si O Si O O Si Si O O O Si O Si O O Si O Si O O O O Hf Hf O Hf Hf O O O O O O O O Hf O O Hf Hf O Hf O Hf Hf O O O Hf O Hf Hf O Hf O Hf O O O O Hf O Hf Hf O Hf O Hf O Hf O O O O O O O O O O O O O O O Hf Hf Hf O O O O O O O V O V O O Nb O Nb O O O V O O O O O O V V O O V", "tags": "0001000011000001111000010111010011111001001001101011111011010011100111102112122122111112222121222111112112221121221212221112111222121122212121121111111111111111111111111111", "positions_angstrom": [[8.595, 2.858, 5.233], [7.49, 2.323, 7.543], [4.572, 2.184, 7.827], [9.409, 8.128, 18.946], [8.938, 7.068, 8.484], [7.246, 3.088, 6.134], [4.482, 1.883, 6.238], [7.182, 4.684, 6.416], [8.02, 2.808, 11.347], [4.476, 0.209, 9.53], [0.291, 10.341, 7.897], [3.583, 8.041, 5.781], [9.866, 8.601, 6.191], [5.073, 6.066, 6.345], [10.054, 2.414, 5.835], [10.015, 4.3, 11.39], [1.95, 4.458, 11.819], [4.562, 1.795, 9.408], [3.219, 2.453, 10.056], [5.875, 2.416, 5.554], [7.478, 7.368, 6.383], [3.532, 6.531, 6.385], [8.811, 2.454, 8.465], [3.04, 9.22, 12.174], [6.568, 6.095, 6.92], [8.744, 3.875, 9.165], [1.834, 0.076, 10.03], [3.34, 1.739, 13.188], [2.935, 6.519, 7.906], [3.512, 4.895, 9.923], [10.207, 0.818, 5.497], [3.209, 9.513, 6.369], [3.951, 3.024, 12.353], [0.674, 10.23, 11.127], [0.022, 1.009, 11.876], [1.768, 2.105, 13.428], [8.994, 1.155, 9.377], [2.65, 5.409, 5.571], [6.499, 6.269, 8.541], [5.848, 2.098, 10.377], [4.184, 0.282, 5.993], [2.167, 3.931, 6.112], [1.036, 5.709, 9.686], [8.343, 9.506, 8.01], [10.048, 2.59, 7.445], [7.685, 6.79, 9.555], [3.535, 0.268, 12.462], [9.527, 10.202, 8.907], [7.885, 5.648, 10.69], [0.786, 3.398, 5.409], [3.201, 3.739, 11.067], [0.201, 1.72, 13.331], [10.012, 9.478, 10.266], [3.426, 8.698, 10.675], [0.716, 5.339, 11.245], [2.064, 4.099, 7.747], [3.171, 9.789, 9.497], [9.563, 2.829, 13.638], [1.741, 9.798, 5.773], [8.576, 4.188, 10.724], [8.673, 8.107, 7.215], [3.147, 9.31, 7.971], [8.902, 8.589, 12.662], [3.53, 8.076, 13.192], [7.524, 8.978, 11.833], [3.262, 2.797, 5.708], [2.335, 5.307, 8.817], [7.391, 8.13, 10.438], [7.37, 0.078, 11.463], [6.904, 1.641, 11.546], [6.277, 8.609, 12.818], [0.245, 10.005, 6.307], [3.646, 2.033, 24.751], [6.771, 7.348, 19.552], [10.132, 4.468, 19.089], [1.205, 2.032, 24.812], [5.814, 2.074, 19.148], [2.354, 3.782, 24.386], [8.854, 7.281, 22.797], [8.359, 8.342, 17.052], [10.266, 5.531, 23.287], [8.895, 9.037, 24.747], [2.18, 9.156, 20.3], [1.288, 7.021, 19.392], [2.975, 6.636, 16.372], [4.635, 8.886, 21.078], [9.596, 2.093, 21.131], [8.894, 2.036, 24.75], [6.453, 2.034, 24.804], [2.353, 0.281, 24.385], [6.134, 0.284, 22.986], [4.685, 8.675, 15.348], [7.6, 3.783, 24.378], [3.34, 3.717, 20.688], [1.204, 9.03, 24.81], [-0.233, 2.033, 23.281], [8.857, 0.29, 22.794], [8.944, 0.225, 20.698], [8.515, 7.41, 20.711], [8.323, 6.327, 17.073], [7.276, 0.715, 19.638], [7.638, 5.539, 20.916], [2.353, 7.28, 24.387], [2.175, 5.419, 21.155], [3.717, 5.24, 17.527], [5.015, 5.534, 23.277], [6.13, 3.784, 22.987], [7.601, 7.283, 24.379], [6.662, 1.937, 13.158], [3.322, 0.356, 20.712], [3.606, 0.284, 22.8], [5.342, 1.929, 17.232], [6.454, 5.534, 24.803], [3.647, 9.036, 24.757], [6.078, 5.463, 19.568], [3.605, 7.288, 22.8], [7.08, 5.587, 15.794], [7.603, 0.284, 24.377], [0.882, 0.283, 22.996], [-0.231, 9.031, 23.28], [2.648, 1.233, 16.98], [8.876, 3.943, 20.594], [4.836, 2.097, 21.096], [5.016, 2.033, 23.278], [2.301, 2.024, 20.592], [3.43, 3.716, 16.307], [4.653, 0.279, 19.256], [0.88, 3.784, 23.0], [1.206, 5.531, 24.818], [3.649, 5.534, 24.754], [7.513, 3.609, 15.482], [6.454, 9.034, 24.805], [7.22, 3.559, 19.476], [10.069, 8.935, 21.193], [8.851, 3.79, 22.795], [3.602, 3.788, 22.797], [8.895, 5.533, 24.758], [7.552, 9.17, 21.038], [0.882, 7.278, 22.998], [6.149, 9.346, 19.554], [5.015, 9.034, 23.281], [3.226, 7.273, 20.677], [4.644, 3.852, 19.119], [6.131, 7.285, 22.988], [2.055, 9.487, 15.41], [7.432, 4.609, 13.171], [6.749, 9.171, 17.711], [0.054, 0.148, 19.424], [5.482, 6.227, 14.501], [3.865, 2.043, 16.303], [1.148, 7.185, 14.318], [0.569, 9.052, 19.282], [9.314, -0.246, 17.12], [4.092, 1.604, 14.604], [2.744, 7.865, 14.985], [1.389, 9.299, 12.251], [0.195, 9.992, 15.956], [4.8, 5.499, 21.18], [9.817, 8.501, 15.339], [9.102, 6.247, 14.13], [0.949, 5.406, 19.744], [5.765, 5.396, 17.325], [4.144, 6.662, 19.067], [2.232, 4.507, 18.896], [1.063, 9.06, 17.703], [10.13, 5.634, 21.17], [7.228, 7.837, 15.33], [5.801, 7.892, 14.385], [7.796, 3.194, 13.827], [0.264, 6.682, 12.014], [10.441, 0.662, 14.541], [10.014, 7.379, 13.484]]}, "run_times": ["melt and quench of 2 cells with the learned potential PET-MAD, 64 runs (172 atoms): 3,737 to 7,446 s each on 4 vCPUs (AMD EPYC, Intel Xeon).", "r²SCAN relaxation, 128 runs (172 atoms): 113 to 1,363 s each on 16 vCPUs (AMD EPYC, Intel Xeon).", "HSE06 single point, 4 runs (172 atoms): 660 to 1,230 s each on 16 vCPUs (AMD EPYC, Intel Xeon)."]}